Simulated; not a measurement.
{"formula": "ThPt3Si", "space_group": "I4mm", "property": "optical response and colour of a metal", "method": {"name": "r²SCAN", "program": "dft", "known_error": "In our tests on 21 metals, its reflectance near 633 nm missed the measured one by 4 percentage points in the median, but by 19 to 28 in copper, TiN and AuAl₂, and in an earlier test by 38 in VN."}, "notes": ["The spectrum is that of independent particles, without local fields or spin–orbit coupling. The free electrons' damping isn't calculated, but taken as 0.1 eV. The transitions between bands are smeared by 0.1 eV, and their lifetimes, which would smooth peaks and dips, are left out.", "A reflectance is a flat surface's at normal incidence, and the colour is that of its mirror reflection in daylight. They and ε are means over polarisations. The film is free-standing and has that mean ε, and the sunlight is AM1.5G. The sphere is far smaller than the wavelength, and a value for a range is a mean over photon energy. The dip is the lowest clear local minimum from 390 to 750 nm, and its place is only rough.", "The lowest plasmon is taken as the first energy at which ε₁ rises through zero with an ε₂ under 2, or under 5 if that zero is sharp. The strongest peak of energy loss can lie far higher. Over 8 eV ε₁ often grazes zero, so the plasmon can be many eV wide, and another zero could have counted. Its energy hasn't been tested against measurement."], "values": {"unscreened_plasma_energy_of_free_electrons_eV": 3.56, "least_unscreened_plasma_energy_over_polarisations_eV": 3.47, "polarisation_of_plasmon_and_onset": "none, as they are those of the mean ε", "lowest_plasmon_eV": 14.99, "interband_onset_eV": null, "reflectance_percent": {"450 nm": 46, "550 nm": 45, "633 nm": 41, "650 nm": 46}, "permittivity_at_633_nm": {"ε1": 1.3, "ε2": 11}, "dip_in_reflectance": {"wavelength_nm": 610, "reflectance_percent": 38}, "interband_ε2": {"0.5 eV": 28, "0.75 eV": 38, "1 eV": 47, "1.25 eV": 36, "1.5 eV": 29, "2 eV": 10, "3 eV": 16, "5 eV": 9.3}, "colour_CIELAB": {"L*": 72, "a*": -5, "b*": -4, "C*": 6}, "sunlight_absorbed_by_an_opaque_piece_percent": 45, "daylight_through_a_10_nm_film_percent": 30, "width_of_hyperbolic_range_eV": 0.0, "absorption_of_a_small_sphere_in_water_um2_per_um3": {"400 to 700 nm": 13, "700 to 1350 nm": 5.2}, "mean_interband_ε2_from_800_to_2500_nm": 37}, "structure": {"cell": {"a": 4.072, "c": 11.073}, "sites": [["Th", "2a", 0, 0, 0], ["Pt", "2a", 0, 0, 0.4228], ["Pt", "4b", 0, 0.5, 0.2465], ["Si", "2a", 0, 0, 0.6331]], "relaxed_in": "r²SCAN", "starting_structure": "a calculated one from the Alexandria database"}, "ground_state": {"method": "r²SCAN", "program": "dft", "energy_above_hull_meV_per_atom": 0, "magnetic_order": "none"}, "notes_on_the_results": {"notes": ["The free electrons' plasma energy is 3.56 eV (3.6 across c and 3.5 along c). The mean ε₁ first rises through zero at 0.53 eV, but with an ε₂ of 37 that is too damped to count as a plasmon. The lowest zero that is sharp, or has little loss, is the plasmon at 14.99 eV.", "Up to 8 eV, the mean ε₂ of the transitions between bands has local peaks of 47 at 1.0 eV and 18 at 2.4 eV. It is already over 1 at 0.3 eV, the lowest energy that is looked at, so no onset is given. A clear window, in which it stays under 1 just above the plasmon, is looked for only where the plasmon lies under 5 eV.", "At 633 nm, by axis, ε is −0.30 + 12i across c and 4.5 + 8.2i along c. Depending on the polarisation, it reflects 46% across c and 33% along c, a contrast of 13 points.", "Between 0.5 and 5 eV, a small sphere of it in water absorbs with its most prominent peak at 1.93 eV, where its cross-section for each volume is 15 μm² per μm³ and ε is −1.7 + 13i for the polarisation that absorbs most. By 5 eV that cross-section has risen further, to 51. The sphere's plasmon needs ε₁ near −3.5 and a small ε₂.", "From 4.39 eV to 5.27 eV, ε₁ is negative for one polarisation and positive for another, and that is the widest of several such stretches. But to count as hyperbolic it has to be larger in size than ε₂ in both, and no such range is 0.05 eV wide. Within that stretch it comes nearest at 4.80 eV, where ε is −1.7 + 9.2i across c and 2.7 + 11i along c."]}, "run_times": {"this_property": ["r²SCAN single point with independent-particle optics (5 atoms, 800 k-points, 400-point k-mesh for the optics, 91 bands, k·p interpolation between the k-points): 53 s on 4 vCPUs (Intel Xeon)."]}}